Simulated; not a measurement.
{"formula": "Sr2FeF6", "space_group": "P2_1/c", "property": "Bader charges", "method": {"name": "r²SCAN+U (U = 2.5 eV on Fe), with Bader's analysis of the density", "program": "our DFT code", "known_error": "In our tests on over 100 crystals, our DFT code's and VASP's mean charges of an element differed by 0.01 e in the median, and by about 0.3 e at most, in perchlorates, where our DFT code's match a calculation with all the electrons."}, "notes": ["A Bader charge is not an oxidation state: in a salt it's usually smaller, and in an alloy it also counts how the atoms share the space.", "Our own script averages the atoms' charges, and gives any maximum of the density on a bond between two like atoms of a non-metal or metalloid to those atoms.", "The remaining notes are on the crystal's structure and ground state.", "In our tests on five chlorides and bromides, the gap in r²SCAN with a U was up to 1.5 eV too narrow. We have tested no fluoride, whose gap may be several eV too narrow.", "r²SCAN+U can choose the wrong magnetic order, or give one to a crystal that really has none."], "caution": "The crystal's structure or ground state is in some doubt; see the notes after the results.", "values": {"mean_charges_e": {"Sr": 1.73, "Fe": 1.55, "F": -0.83}, "mean_basin_volumes_Å3": {"Sr": 16.4, "Fe": 9.1, "F": 15.4}}, "structure": {"cell": {"a": 5.436, "b": 6.588, "c": 9.025, "beta": 123.25}, "sites": [["Sr", "4e", 0.2843, 0.1063, 0.7405], ["Fe", "2a", 0, 0, 0], ["F", "4e", 0.1201, 0.0453, 0.2475], ["F", "4e", 0.2008, 0.7077, 0.0641], ["F", "4e", 0.3727, 0.1516, 0.0519]], "relaxed_in": "r²SCAN+U (U = 2.5 eV on Fe)", "starting_structure": "a calculated one from the Alexandria database"}, "ground_state": {"method": "r²SCAN+U", "program": "our DFT code", "energy_above_hull_meV_per_atom": 66, "magnetic_order": "ferromagnetic", "kind_of_order_is_decided_in_this_method": false}, "notes_on_the_results": {"notes": ["The remaining notes are on the crystal's structure and ground state.", "The magnetic order is undecided, since the lowest states are too close to rank with confidence."]}, "run_times": {"this_property": ["Our DFT code, r²SCAN+U single point with Bader charges (18 atoms, 144 k-points, spin-polarised): 37 s on 16 vCPUs (AMD EPYC)."]}}